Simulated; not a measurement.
{"formula": "Pd2ScO4", "space_group": "I4_1/a", "property": "relaxed structure and formation energy", "method": {"name": "r²SCAN", "program": "dft", "known_error": "On oxides and halides in our tests, it missed measured formation enthalpies by 0.07 eV per atom and volumes by 1% on average. Its competing phases and elements may have used one too. Put on one zero, their energies agreed within 0.13 meV per atom in nine of ten, but about one magnetic run in fifty ended in another state."}, "notes": ["A learned potential took the relaxation's first steps, and DFT finished it. No distortion of lower symmetry was looked for, except any that an order of spins or orbitals brings, so the crystal may be unstable against one.", "The hull is built from a list of measured and predicted phases of these elements, in the same method. Most of those were relaxed by a learned potential and then loosely by DFT, which in a few left the potential's cell as it was.", "In our tests the cohesive energies of 22 transition metals missed by 0.4 eV per atom on average, and a compound carries its elements' errors in proportion.", "The states at the Fermi level are averaged over about 0.1 eV.", "The formation energy is relative to fcc Pd (ferromagnetic in r²SCAN, unlike the real metal; the moments lower that metal by about 10 meV per Pd atom), hcp Sc (ferromagnetic in r²SCAN, unlike the real metal; the moments lower that metal by about 40 meV per Sc atom) and O₂ molecules.", "Our list of phases has no other structure of this formula, so none was compared."], "caution": "Some of these results are doubtful; see the notes after them.", "structure": {"origin_choice": 2, "cell": {"a": 5.573, "c": 9.781}, "sites": [["Pd", "8c", 0, 0, 0], ["Sc", "4b", 0, 0.25, 0.625], ["O", "16f", 0.1678, 0.0732, 0.8225]], "relaxed_in": "r²SCAN", "before_relaxation": {"source": "a guess, made by putting other elements into another crystal's structure, and relaxing or resizing it with learned potentials", "space_group": "I4_1/a", "origin_choice": 2, "cell": {"a": 5.585, "c": 9.757}, "sites": [["Pd", "8c", 0, 0, 0], ["Sc", "4b", 0, 0.25, 0.625], ["O", "16f", 0.1671, 0.0737, 0.8213]]}}, "values": {"formation_energy_eV_per_atom": -1.715, "energy_above_hull_meV_per_atom": 33, "cohesive_energy_eV_per_atom": 5.08, "band_gap_eV": 0.0, "states_at_fermi_level_per_eV_per_atom": 0.15, "unenhanced_sommerfeld_coefficient_mJ_per_K2_per_mol_of_atoms": 0.35, "density_g_per_cm3": 7.04, "volume_Å3_per_atom": 10.85, "magnetic_order": "none", "list_of_orders": [{"order": "parallel spins", "energy_meV_per_magnetic_atom": -1.1}, {"order": "no moments", "energy_meV_per_magnetic_atom": 0}], "dimensions_of_bonding": 3, "is_polar": false, "nearest_neighbours_Å": {"Pd–O": 1.99, "Sc–O": 2.16}, "neighbours": {"Pd": "4 O (2 at 1.99 and 2 at 2.01 Å) and 2 Pd at 2.79 Å [PdO₄ square, angles 81 to 99°]", "Sc": "8 O (4 at 2.16 and 4 at 2.36 Å)", "O": "2 Pd at 1.99 and 2.01 Å and 2 Sc at 2.16 and 2.36 Å"}, "shortest_distances_of_other_pairs_Å": {"Pd–Sc": 3.35, "Sc–Sc": 3.71}, "lowest_mixture_of_other_formulas": [{"formula": "PdO", "space_group": "P4_2/mmc", "share_of_atoms": 0.429, "formation_energy_eV_per_atom": -0.586, "structure_is_from": "the Materials Project"}, {"formula": "Pd2Sc2O7", "space_group": "Fd-3m", "share_of_atoms": 0.393, "formation_energy_eV_per_atom": -2.055, "structure_is_from": "Alexandria"}, {"formula": "Sc2O3", "space_group": "Ia-3", "share_of_atoms": 0.179, "formation_energy_eV_per_atom": -3.857, "structure_is_from": "the Materials Project"}], "energy_above_that_mixture_meV_per_atom": 33}, "notes_on_the_results": {"notes": ["Through its 4 O, Pd shares edges with 2 Sc, and corners with 4 Pd (Pd–O–Pd 103°) and 4 Sc. Through its 8 O, Sc shares edges with 4 Pd and 4 Sc, and corners with 8 Pd.", "The relaxed crystal is itself among the listed phases, one built by analogy with a form of YPd₂O₄.", "This is the lowest state found from seven collinear starts. The list's distances and energies, per Pd, are from rougher runs with fewer k-points, on the structure relaxed from parallel spins. The differences below zero are too small for those runs to tell, and the lowest had no final run.", "Its electrons could fill whole bands, but these overlap the next by at least 1.14 eV."]}, "run_times": {"relaxation_and_ground_state": ["The learned potential PET-MAD, first guess at the structure, which DFT may not use (14 atoms): 10 s on 4 vCPUs (Intel Xeon).", "r²SCAN single point, 5 runs (14 atoms): from 8 s (128 k-points, light settings) to 20 s (128 k-points, spin-polarised, light settings) on 4 vCPUs (AMD EPYC), summing to 71 s.", "r²SCAN single point, 5 runs: from 11 s (14 atoms, 600 k-points) to 29 s (28 atoms, 64 k-points, spin-polarised, light settings) on 16 vCPUs (AMD EPYC), summing to 97 s.", "r²SCAN relaxation, 2 runs (14 atoms, 245 k-points, spin-polarised, 4 steps): 7 to 14 s each on 16 vCPUs (AMD EPYC).", "r²SCAN single point with band energies (14 atoms, 300 k-points, bands at 242 k-points): 13 s on 16 vCPUs (AMD EPYC).", "Together these used 40 vCPU-minutes."]}}